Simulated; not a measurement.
{"formula": "Sr2PmPaS6", "space_group": "P2_1/c", "property": "orbital make-up of the electronic states", "method": {"name": "r²SCAN+rVV10, with Löwdin's projections of the states", "program": "our DFT code", "known_error": "In our tests on 61 crystals, our DFT code and VASP agreed within 0.05 eV on a centre and 1 point on a share nine times in ten, but another choice of orbitals often changes a share by 10 to 60% of itself, and typically moves a centre by 0.1 eV, or by 0.3 for an early metal's d and 0.7 for a metal's p."}, "notes": ["Our DFT code projects the states on free atoms' orbitals, made orthogonal by Löwdin's method, and our own script averages over energy, so counts and shares are approximate.", "A shell's centre is the mean energy of the middle 80% of its filled states, over all its element's atoms, and its marks are the means around their 10% and 90% points. Its count includes its share of the bonds, so a formally empty shell has one too.", "In reality the 5f states of Pa are much changed by spin–orbit coupling and by correlation, which are left out, so their figures are only a rough guide.", "The shares of the highest filled and the lowest empty state are means over any states that are degenerate with them. Those within 0.3 eV can differ, since a flatter band nearby can outweigh that state.", "The rest of the states lies in shells that aren't named, such as most elements' outer s, or in no orbital, as between the atoms. Most metals' empty p shells aren't projected on, so their neighbours' counts and shares take in part of that weight.", "The empty d shell of Sr is projected on for the shares, and not for the counts.", "The d shells of Sr, Pm and Pa are wide enough to take in part of the neighbours' states, so their weight in the filled states can be too high.", "The remaining notes are on the crystal's structure and ground state.", "Few compounds of Pa have been made, so a missing competing phase is likelier than usual.", "Pm is calculated as trivalent, with its 4f electrons held in the core, so their moment and levels are left out. Its PAW file is pslibrary's, regenerated with an added f projector that was set by agreement with VASP.", "The gap in r²SCAN+rVV10 is usually too narrow, but the 4f levels that are left out, above all Pr's and Tb's, can really lie inside a wide gap, and make the real one narrower still.", "With spin–orbit coupling a gap in r²SCAN+rVV10 is usually too narrow, so it needn't be nearer the real one than the gap without.", "The ground state's values with spin–orbit coupling are our DFT code's without it, plus the changes that VASP finds in r²SCAN, since our DFT code can't add it with our PAW files that hold 4f electrons in the core."], "caution": "The crystal's structure or ground state is in some doubt; see the notes after the results.", "structure": {"cell": {"a": 6.949, "b": 7.501, "c": 12.309, "beta": 124.23}, "sites": [["Sr", "4e", 0.2208, 0.0831, 0.7494], ["Pm", "2a", 0, 0, 0], ["Pa", "2d", 0.5, 0, 0.5], ["S", "4e", 0.1309, 0.1851, 0.4376], ["S", "4e", 0.2566, 0.7002, 0.4336], ["S", "4e", 0.3817, 0.0434, 0.2574]], "relaxed_in": "r²SCAN+rVV10", "starting_structure": "a calculated one from the Alexandria database"}, "values": {"filled_shells": {"Pm 5d": {"electrons_per_atom": 1.9, "centre_eV": null, "lower_mark_eV": null, "upper_mark_eV": -0.8}, "Pa 6d": {"electrons_per_atom": 2.8, "centre_eV": null, "lower_mark_eV": null, "upper_mark_eV": -1.3}, "Pa 5f": {"electrons_per_atom": 1.7, "centre_eV": -0.93, "lower_mark_eV": -2.8, "upper_mark_eV": -0.4}, "S 3p": {"electrons_per_atom": 4.8, "centre_eV": -1.36, "lower_mark_eV": -2.7, "upper_mark_eV": -0.3}}, "shares_within_0.3_eV_of_the_valence_band_top_percent": {"S 3p": 90, "Sr 4d": 3, "Pa 5f": 3, "Pm 5d": 1, "Pa 6d": 1, "the rest": 2}, "shares_within_0.3_eV_of_the_conduction_band_bottom_percent": {"Pa 5f": 90, "Pm 5d": 4, "S 3p": 2, "Sr 4d": 2, "the rest": 1}, "shares_of_the_highest_filled_state_percent": {"S 3p": 94, "Sr 4d": 3, "Pa 6d": 1, "the rest": 2}, "shares_of_the_lowest_empty_state_percent": {"Pa 5f": 93, "Pm 5d": 4, "Sr 4d": 1, "S 3p": 1, "the rest": 1}}, "ground_state": {"method": "r²SCAN+rVV10", "program": "our DFT code", "energy_above_hull_meV_per_atom": 0, "magnetic_order_without_4f_moments": "none"}, "notes_on_the_results": {"notes": ["Part of Pm 5d lies far down, among the s bands, which pull its lower mark down to −10.9 eV, and can pull its centre too, which comes out at −2.85 eV, so neither is given as a value.", "Part of Pa 6d lies far down, among the s bands, which pull its lower mark down to −11.2 eV, and can pull its centre too, which comes out at −3.90 eV, so neither is given as a value.", "Energies are from the valence-band top, and states are counted down to −12 eV, or −17 for Pm 5d, Pa 6d and S 3p. A shell may have gaps between its marks, so its centre is a mean and needn't be a level. Weight in a distant band can pull a mark far out, and the centre too.", "The remaining notes are on the crystal's structure and ground state.", "The ground state's band edges weren't searched for again with spin–orbit coupling, so its gap with that may be too wide."]}, "run_times": {"this_property": ["Our DFT code, r²SCAN+rVV10 single point with density of states, 2 runs (20 atoms, 48 k-points, 384-point k-mesh for the density of states): 1.8 min each on 16 vCPUs (Intel Xeon).", "Of these, the runs added for the analysis of the shells (methods run: r²SCAN+rVV10) used 28 vCPU-minutes.", "Of these, the runs added for the analysis of the band edges (methods run: r²SCAN+rVV10) used 28 vCPU-minutes.", "A calculation may also rest on runs that weren't added for it."]}}